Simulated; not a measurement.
{"formula": "SrRuF6", "space_group": "P-1", "property": "lattice thermal conductivity", "of": {"temperature_K": 600}, "method": {"name": "the phonons' Boltzmann equation with three-phonon, four-phonon and isotope scattering but none by spins, and wave-like tunnelling between branches, on forces from r²SCAN", "program": "The DFT code, phono3py 4.13 and FourPhonon 1.3, with our own scripts for the force constants", "known_error": "In our tests near 300 K, some in PBEsol, crystals that were too anharmonic for this method or had imaginary modes came out at 0.3 to 4 times the measured value."}, "notes": ["The crystal is taken as perfectly ordered, and any mixing of its elements on one kind of site, as in a solid solution, would usually lower the conductivity, and greatly if their masses differ widely.", "The forces are those of the antiferromagnetic state that was calculated, at 0 K. Heat that the spins carry is left out, and so is their scattering of phonons. That scattering would lower the lattice's part, above all where the spins are disordered. In our test at 300 K, MnF₂, MnO and MnTe, and NiO and Fe₂O₃ with a U, came out at 0.7 to 1.4 times their measured conductivities, but Cr₂O₃ at 3.4 times.", "An element's sites are numbered in the order in which the structure lists them.", "Wavevectors q are in the reciprocal axes of the conventional cell.", "The remaining notes are on the crystal's structure and ground state.", "r²SCAN can choose the wrong magnetic order, or give one to a crystal that really has none."], "caution": "Some of these results are doubtful; see the notes after them.", "structure": {"cell": {"a": 4.637, "b": 4.672, "c": 4.894, "alpha": 97.51, "beta": 97.85, "gamma": 98.33}, "sites": [["Sr", "1a", 0, 0, 0], ["Ru", "1h", 0.5, 0.5, 0.5], ["F", "2i", 0.1634, 0.2628, 0.573], ["F", "2i", 0.2541, 0.5612, 0.1649], ["F", "2i", 0.4369, 0.8401, 0.7456]], "relaxed_in": "r²SCAN", "starting_structure": "a calculated one, made by putting other elements into a structure from the Materials Project or the Crystallography Open Database and relaxing it with the learned potential PET-OMat"}, "values": {"conductivity_W_per_m_K": null}, "ground_state": {"method": "r²SCAN", "program": "dft", "energy_above_hull_meV_per_atom": 0, "magnetic_order": "antiferromagnetic", "kind_of_order_is_decided_in_this_method": false}, "notes_on_the_results": {"notes": ["The conductivity isn't settled, since at 600 K the calculated widths of its phonons are on average 16.6% of their frequencies, counting none as over 100%, and we trust this perturbation theory only up to 8%. Without four-phonon scattering, whose calculated rates are unsure once they are so high, the mean width would be 11.0%. The fitted force constants give no imaginary phonon.", "The solution itself came to 0.99 W/(m K), as a mean over directions. That and the figures below may be far off, and count as no values. In our tests, crystals that were too anharmonic mostly came out at 0.4 to 0.9 times their measured conductivities, but CuI at 4 times. The force constants were fitted to the forces in 86 randomly displaced supercells, with Born charges found by perturbation theory with PBEsol+U, on the crystal as relaxed in that, with a U of 3.5 eV on Ru.", "By direction, the solution came to 0.99 W/(m K) along a, 0.98 along b and 0.94 along c, and its principal values are 0.88, 0.94 and 1.15. The lowest lies 35° from c.", "The heat capacity is 3.07 MJ/(m³ K). In displacements as large as classical thermal motion's, the cubic forces are 26% of the harmonic ones. The strongest bonds set that figure, which says little of a loosely held atom. Over all the modes, most of which carry little heat, the phonons' widths are on average 16.6% of their frequencies, and would be 11.0% without four-phonon scattering. Four-phonon collisions make 28% of the scattering of those that carry the heat.", "Half of the heat is carried by phonons below 86 cm⁻¹, and nine tenths below 560, in a spectrum that reaches 674 and whose widest gap runs from 342 to 441. Half is carried by free paths of over 0.58 nm, in modes that hold 5.8% of the heat capacity. Half is carried by phonons that are faster than 2.0 km/s, and half by those that live longer than 0.31 ps. These medians follow whichever modes still carry the heat, so more scattering can raise them.", "By frequency, in steps of 100 cm⁻¹ from zero, the shares of the heat are 55, 13, 11, 1, 5, 10 and 5%. By branch, counted from the lowest at each wavevector, the first 6 carry 14, 18, 19, 5, 4 and 3%, and the other 18 together 39%.", "These are the 8 modes with the largest shares of the heat on this mesh of 1,331 wavevectors, each with its number of equivalent wavevectors, its frequency, speed and lifetime, and their joint share: branch 3 at q = (1/11, 0, 0), ×2, 27 cm⁻¹, 4.1 km/s, 3.6 ps, 1.5%; branch 3 at q = (0, 0, 1/11), ×2, 23 cm⁻¹, 3.7 km/s, 4.3 ps, 1.3%; branch 3 at q = (0, 1/11, 0), ×2, 28 cm⁻¹, 4.3 km/s, 2.8 ps, 1.2%; branch 2 at q = (0, 0, 1/11), ×2, 18 cm⁻¹, 3.0 km/s, 4.2 ps, 0.8%; branch 3 at q = (1/11, 0, −1/11), ×2, 36 cm⁻¹, 4.1 km/s, 1.7 ps, 0.6%; branch 2 at q = (1/11, 0, 0), ×2, 17 cm⁻¹, 2.7 km/s, 3.7 ps, 0.6%; branch 3 at q = (0, 1/11, −1/11), ×2, 35 cm⁻¹, 4.0 km/s, 1.7 ps, 0.6%; branch 2 at q = (0, 1/11, 0), ×2, 17 cm⁻¹, 2.6 km/s, 3.4 ps, 0.6%. The modes nearest Γ also stand for the longer waves that the mesh misses, so their shares, and those of the lowest frequencies, depend on the mesh. The four-phonon rates are sampled at random, so the lifetime and share of a mode that is scattered mostly that way can be far off.", "It would be 23% higher without four-phonon scattering, the same with one isotope of each element, and the same by relaxation times, which treat every collision as resisting the flow. Tunnelling between modes gives 52% of it, or 0.51 W/(m K), which is left out of the shares of the heat above. Our own correction for the longest sound waves, which phono3py's mesh samples poorly, gives 3% of the conductivity. In grains of 100 nm, whose walls scatter every phonon, it is 0.98 W/(m K), or 99% as much. That includes 0.51 W/(m K) of tunnelling, which was calculated again with the walls' scattering added to the modes' widths. Of the heat in those grains, tunnelling aside, half is carried below 89 cm⁻¹ and nine tenths below 561, and the lowest three branches carry 49%. With tunnelling, the conductivity within such a grain is 0.98 W/(m K) along a, 0.97 along b and 0.93 along c. Tunnelling isn't calculated again for the mean values without four-phonon scattering and with one isotope of each element, but is held at 0.51 W/(m K).", "By the fitted force constants, the lowest optical mode at Γ is 91 cm⁻¹, moving the atoms mostly along c, with 71% of its kinetic energy on Sr, 18% on F and 12% on Ru; and the lowest mode of the waves that double the cell, at q = (1/2, 0, 1/2), is 51 cm⁻¹, with 100% of its kinetic energy on F (60% on F1 and 20% on F2). A mode can be low because its atoms are heavy, so these shares needn't show which atom is held most loosely.", "At 600 K its phonons are strongly damped. Heat then also shifts their frequencies, which is left out, and can change the value by a third or more.", "A separate calculation of its harmonic spectrum, by frozen waves, found no imaginary mode at its own wavevectors.", "The remaining notes are on the crystal's structure and ground state.", "The crystal's relaxation began in space group R-3 with 8 atoms in the primitive cell, and didn't keep that symmetry.", "The magnetic order is undecided, since the lowest states are too close to rank with confidence.", "Without a U, the gap in r²SCAN of a compound with moments on an open d shell can be several times too narrow.", "The ground state leaves out spin–orbit coupling, which is strong on Ru, and can change or remove the moments, and with them the order and any gap."]}, "run_times": {"this_property": ["Drawing of randomly displaced supercells: 2 s on 4 vCPUs (AMD EPYC).", "r²SCAN single point, 90 runs (spin-polarised): from 20 s (48 atoms, 12 k-points) to 2.3 min (80 atoms, 2×2×2 k-mesh) on 16 vCPUs (AMD EPYC), summing to 86 min.", "PBEsol+U single point, 4 runs (16 atoms, spin-polarised): from 8 s (32 k-points, light settings) to 16 s (50 k-points) on 4 vCPUs (AMD EPYC), summing to 48 s.", "PBEsol+U single point (16 atoms, 216 k-points, spin-polarised): 17 s on 16 vCPUs (AMD EPYC).", "PBEsol+U search for the lowest filling of the orbitals, 2 runs (16 atoms, 18 k-points, spin-polarised, light settings): 6 to 55 s each on 4 vCPUs (AMD EPYC).", "PBEsol+U relaxation (16 atoms, 50 k-points, spin-polarised, 7 steps): 18 s on 16 vCPUs (AMD EPYC).", "PBEsol+U single point with band energies, 2 runs (16 atoms, 216 k-points, spin-polarised): 23 s (bands at 56 k-points) and 36 s (bands at 175 k-points) on 16 vCPUs (AMD EPYC).", "PBEsol+U DFPT permittivity and Born charges with their ground state (16 atoms, 90 k-points, further k-points of its own for the field's response, spin-polarised): 2.1 min on 16 vCPUs (AMD EPYC).", "phono3py and FourPhonon, phonon Boltzmann transport with three-phonon scattering and randomly sampled four-phonon processes, after a fit of force constants to given forces (8 atoms, 1,331 three-phonon q-points): 7.6 min on 16 vCPUs (AMD EPYC).", "Together these used 26 vCPU-hours."]}}